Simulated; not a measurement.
{"material": "YTe2", "space_group": "P4/nmm (129)", "method": "Plane-wave PAW DFT in our DFT code, on a perfect, fully ordered crystal, which may really be disordered, or stable only at another pressure or temperature. The main method, r²SCAN, relaxed it at 0 K within its space group, and searched its primitive cell for a lower electronic or magnetic state. Its Fermi surface is in r²SCAN, PBEsol, LAK (the meta-GGA of Lebeda, Aschebrock and Kümmel), HSE06 and r²SCAN with spin–orbit coupling, all from that structure and any moments, with no further search. Spin–orbit coupling is left out unless it's named. The interpolated bands were cut into sheets at a row of energies, for a thermal mean at 295 K, and Chambers's formula was summed over the electrons' semiclassical orbits on them, without magnetic breakdown. Except in any section on phonons, the scattering isn't calculated. Every state is assumed to have either the same mean free path λ or the same relaxation time, whose size then cancels from the weak-field Hall coefficient. The Hall tensors for assumed scattering in r²SCAN, PBEsol, LAK, HSE06 and r²SCAN with spin–orbit coupling, at 295 and 0 K, and any bands' parts of them, come instead from further runs, in which our own code summed the weak-field limit of Chambers's formula over the sheets' triangles, with no orbits. Those sheets were cut at the usual accuracy.", "definitions": "The Hall tensor R is that of E = (R B) × J, and is negative for electrons. Its mean is a third of its trace. The Hall density is 1/|eR|, from that mean, and counts the carriers only for a single round pocket. ρλ is the resistivity times an equal path, and its mean is that of the mean conductivity. The Hall mobility is the size of the mean R over the mean resistivity, so in an anisotropic metal it mixes directions. It's left out where the anisotropy is extreme, or puts it above the mobility for every choice of axes. The ballistic conductance is per area of the named plane. x lies along a, y in the plane of a and b, and z at right angles to both.", "tests": "Our tests, as shares of a Hall tensor's largest component (or of 0.5e-10 m³/C, if that is more), for assumed scattering: in the main method, finer meshes and sheets moved about 4,000 metals' tensors at 0 K by a median 0.3%, about one in 100 by over 10%, and the worst by 56%. Our own sum over the triangles stands in for the orbits where the usual sheets failed, where ρλ differs over tenfold between directions, or where the tensors at 0 and 295 K lie very far apart. In PBEsol, VASP with BoltzTraP2 repeated 131 cells of up to 8 atoms within a median 2.5% for equal paths and 5% for equal times, though a tenth were over about 20% off, and the worst 73%. The finer settings moved the mean transverse magnetoresistance at 100 T nm by a median 0.3% of itself and up to 20%, where it's over 0.001%. HSE06's k-mesh is twice as coarse as the others', and neither it nor the phonons' meshes were tested.", "lab_check": "Our Hall coefficients missed their lab check, which was fixed beforehand for equal paths. In 15 nonmagnetic compounds at room temperature, two of them silicides and none an aluminide, the main method's differed from the measured ones by a median 59%, with one sign wrong, and 5 of 14 elements' signs were wrong too. For equal times the compounds' differed by 57%, with no sign wrong. With the phonons' own scattering they differed by 39%, with no sign wrong, in the 14 that gave a value. Most of the measurements are of films or were read off figures, and three doubtful ones were left out. Other studies of three of our worst misses, which we looked for only afterwards, differ from those used by up to tenfold and lie nearer to ours, so these figures may overstate our errors up to twofold.", "series": ["The Te–Y system: Hall coefficients"], "doubts": ["Dispersion may matter to its structure, and was left out, so any weakly bound layers or chains may lie too far apart.", "Some of these results are doubtful; see the notes after them."], "with_the_phonons'_scattering": "Its phonons weren't calculated, so its stability is unchecked too.", "Hall_coefficient_at_295_K_for_assumed_scattering_1e-10_m3_C": {"r²SCAN": {"equal_mean_free_paths": {"field along a": -15.4, "field along c": -0.044, "mean": -10.3}, "equal_relaxation_times": {"field along a": -16.6, "field along c": 0.944, "mean": -10.8}}, "PBEsol": {"equal_mean_free_paths": {"field along a": -21.3, "field along c": -0.687, "mean": -14.4}, "equal_relaxation_times": {"field along a": -11.2, "field along c": 0.882, "mean": -7.17}}, "LAK": {"equal_mean_free_paths": {"field along a": -15.4, "field along c": -0.044, "mean": -10.3}, "equal_relaxation_times": {"field along a": -15.1, "field along c": 1.01, "mean": -9.7}}, "HSE06": {"equal_mean_free_paths": {"field along a": -4.26, "field along c": 0.001, "mean": -2.84}, "equal_relaxation_times": {"field along a": -17.4, "field along c": 0.829, "mean": -11.3}}, "r²SCAN with spin–orbit coupling": {"equal_mean_free_paths": {"field along a": -24.6, "field along c": -0.068, "mean": -16.4}, "equal_relaxation_times": {"field along a": -23.4, "field along c": 0.619, "mean": -15.4}}}, "its_mean_for_equal_paths": {"sign": "All 5 methods with a value have it negative, though they share that assumption.", "range_across_methods_1e-10_m3_C": 13.6, "as_percent_of_their_mean_size": 120.0}, "from_that_mean": {"r²SCAN": {"sign": "as of electrons", "Hall_density_1e22_per_cm3": 0.609, "Hall_density_per_atom": 0.179}, "PBEsol": {"sign": "as of electrons", "Hall_density_1e22_per_cm3": 0.433, "Hall_density_per_atom": 0.127}, "LAK": {"sign": "as of electrons", "Hall_density_1e22_per_cm3": 0.606, "Hall_density_per_atom": 0.178}, "HSE06": {"sign": "as of electrons", "Hall_density_1e22_per_cm3": 2.2, "Hall_density_per_atom": 0.645}, "r²SCAN with spin–orbit coupling": {"sign": "as of electrons", "Hall_density_1e22_per_cm3": 0.381, "Hall_density_per_atom": 0.112}}, "by_band_in_r²SCAN_for_equal_paths": {"about": "The bands near the Fermi level, upwards in energy, but for those with next to no part. Two that a screw axis sticks together on a face of the zone count as one.", "bands": [{"percent_of_the_conductivity": 100.0, "part_of_the_mean_Hall_coefficient_1e-10_m3_C": -10.3}]}, "magnetoresistance": {"about": "The rise of the resistivity in a field, in % and to no finer than 0.001, for equal paths. It depends only on the field times the path. A mean is over fields and currents along x, y and z. These values have no lab check.", "transverse_mean": {"r²SCAN": {"100 T nm": 1.3, "1000 T nm": 61.0}, "PBEsol": {"100 T nm": 0.89, "1000 T nm": 44.0}, "LAK": {"100 T nm": 1.4, "1000 T nm": 62.0}, "HSE06": {"100 T nm": 1.0, "1000 T nm": 50.0}, "r²SCAN with spin–orbit coupling": {"100 T nm": 1.6, "1000 T nm": 74.0}}, "longitudinal_mean": {"r²SCAN": {"100 T nm": 0.15, "1000 T nm": 3.1}, "PBEsol": {"100 T nm": 0.071, "1000 T nm": 0.83}, "LAK": {"100 T nm": 0.17, "1000 T nm": 3.1}, "HSE06": {"100 T nm": 0.19, "1000 T nm": 4.0}, "r²SCAN with spin–orbit coupling": {"100 T nm": 0.1, "1000 T nm": 1.8}}, "in_r²SCAN_at_100_T_nm": {"field along x": {"current along x": 0.001, "current along y": 0.01, "current along z": 2.8}, "field along y": {"current along x": 0.01, "current along y": 0.001, "current along z": 2.8}, "field along z": {"current along x": 1.1, "current along y": 1.1, "current along z": 0.45}}}, "Fermi_surface": {"r²SCAN": {"rho_lambda_1e-16_ohm_m2": {"along a": 18.4, "along c": 8060.0, "mean": 27.6}, "mean_speed_1e5_m_s": 13.7, "ballistic_conductance_1e15_S_m2": {"(001)": 0.0116, "(100)": 0.378, "(110)": 0.311, "(101)": 0.338, "(111)": 0.293}}, "PBEsol": {"rho_lambda_1e-16_ohm_m2": {"along a": 17.8, "along c": 877.0, "mean": 26.4}, "mean_speed_1e5_m_s": 12.5, "ballistic_conductance_1e15_S_m2": {"(001)": 0.0244, "(100)": 0.392, "(110)": 0.324, "(101)": 0.351, "(111)": 0.306}}, "LAK": {"rho_lambda_1e-16_ohm_m2": {"along a": 18.5, "along c": 10200.0, "mean": 27.7}, "mean_speed_1e5_m_s": 13.9, "ballistic_conductance_1e15_S_m2": {"(001)": 0.0102, "(100)": 0.376, "(110)": 0.309, "(101)": 0.336, "(111)": 0.292}}, "HSE06": {"rho_lambda_1e-16_ohm_m2": {"along a": 18.3, "along c": 13400.0, "mean": 27.4}, "mean_speed_1e5_m_s": 15.2, "ballistic_conductance_1e15_S_m2": {"(001)": 0.0102, "(100)": 0.38, "(110)": 0.313, "(101)": 0.34, "(111)": 0.295}}, "r²SCAN with spin–orbit coupling": {"rho_lambda_1e-16_ohm_m2": {"along a": 19.4, "along c": 7350.0, "mean": 29.0}, "mean_speed_1e5_m_s": 13.1, "ballistic_conductance_1e15_S_m2": {"(001)": 0.0102, "(100)": 0.358, "(110)": 0.296, "(101)": 0.32, "(111)": 0.279}}}, "at_0_K": {"Hall_coefficient_1e-10_m3_C": {"r²SCAN": {"equal_mean_free_paths": {"field along a": -2.61, "field along c": 0.004, "mean": -1.74}, "equal_relaxation_times": {"field along a": -16.9, "field along c": 0.943, "mean": -11.0}}}, "largest_change_of_a_component_with_finer_meshes_and_sheets_in_r²SCAN": {"equal_mean_free_paths": {"1e-10_m3_C": 0.065, "percent_of_the_largest_component": 2.5}, "equal_relaxation_times": {"1e-10_m3_C": 0.03, "percent_of_the_largest_component": 0.2}}}, "copper_calculated_likewise": {"Hall_coefficient_at_295_K_1e-10_m3_C": {"with_the_phonons'_scattering": {"r²SCAN": -0.399, "PBEsol": -0.389, "RPBE": -0.477}, "equal_mean_free_paths": {"r²SCAN": -0.357, "PBEsol": -0.358, "LAK": -0.35, "HSE06": -0.375}, "equal_relaxation_times": {"r²SCAN": -0.452, "PBEsol": -0.453, "LAK": -0.444, "HSE06": -0.472}}, "transverse_magnetoresistance_at_100_T_nm_percent": {"r²SCAN": 0.027, "PBEsol": 0.027, "LAK": 0.027, "HSE06": 0.028}}, "structure_in_r²SCAN": {"conventional_cell": {"lengths_A": [4.4497, 4.4497, 8.8924], "angles_deg": [90.0, 90.0, 90.0]}, "primitive_vectors_A": [[4.4497, 0.0, 0.0], [0.0, 4.4497, 0.0], [0.0, 0.0, 8.8924]], "fractional_sites": [["Y", 0.5, 0.0, 0.2712], ["Y", 0.0, 0.5, 0.7288], ["Te", 0.0, 0.0, 0.0], ["Te", 0.5, 0.5, 0.0], ["Te", 0.5, 0.0, 0.6283], ["Te", 0.0, 0.5, 0.3717]]}, "notes_on_the_results": {"doubts": ["In r²SCAN its ρλ differs 440-fold between directions, so a polycrystal's Hall coefficient can lie far from this mean.", "In r²SCAN, PBEsol, LAK, HSE06 and r²SCAN with spin–orbit coupling it conducts so poorly in some direction that the Hall components with the current or the Hall voltage along it, and so their mean, may be numerically unsure."]}, "run_times": ["r²SCAN relaxation of the crystal, with a search for lower electronic states, in our DFT code (6 atoms): 94 s on 32 vCPUs (Intel Xeon).", "r²SCAN Fermi sheets at 295 K, with their orbits in a magnetic field, in our DFT code (6 atoms): 49 s on 16 vCPUs (AMD EPYC 9755).", "r²SCAN Fermi sheets at 0 K, with their orbits in a magnetic field, in our DFT code, 2 runs (6 atoms): 20 to 24 s each on 16 vCPUs (AMD EPYC, Intel Xeon).", "PBEsol Fermi sheets at 295 K, with their orbits in a magnetic field, in our DFT code (6 atoms): 87 s on 16 vCPUs (AMD EPYC).", "LAK Fermi sheets at 295 K, with their orbits in a magnetic field, in our DFT code (6 atoms): 45 s on 16 vCPUs (AMD EPYC 9755).", "HSE06 Fermi sheets at 295 K, with their orbits in a magnetic field, in our DFT code (6 atoms): 32 s on 16 vCPUs (AMD EPYC).", "r²SCAN with spin–orbit coupling Fermi sheets at 295 K, with their orbits in a magnetic field, in our DFT code (6 atoms): 61 s on 16 vCPUs (AMD EPYC).", "r²SCAN Fermi sheets at 295 K, for the sum over their triangles, in our DFT code (6 atoms): 117 s on 16 vCPUs (Intel Xeon).", "PBEsol Fermi sheets at 295 K, for the sum over their triangles, in our DFT code (6 atoms): 71 s on 16 vCPUs (AMD EPYC).", "LAK Fermi sheets at 295 K, for the sum over their triangles, in our DFT code (6 atoms): 72 s on 16 vCPUs (Intel Xeon).", "HSE06 Fermi sheets at 295 K, for the sum over their triangles, in our DFT code (6 atoms): 70 s on 16 vCPUs (AMD EPYC).", "r²SCAN with spin–orbit coupling Fermi sheets at 295 K, for the sum over their triangles, in our DFT code (6 atoms): 210 s on 16 vCPUs (Intel Xeon).", "r²SCAN Fermi sheets at 0 K, for the sum over their triangles, in our DFT code (6 atoms): 16 s on 16 vCPUs (AMD EPYC)."]}